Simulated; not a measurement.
{"formula": "Rb2Na(CO3)2", "space_group": "R-3m", "property": "magnetic ground state among collinear orders", "method": {"name": "r²SCAN", "program": "dft", "known_error": "On oxides and halides that come out as metals without a U in our tests, it told rightly whether a magnet has a net moment or is an antiferromagnet in 25 of 44, and gave moments to 32 of 38 that have no magnetic order. Its competing phases and elements may have used any of our builds. Put on one zero, their energies agreed within 0.13 meV per atom in nine of ten, but about one magnetic run in fifty ended in another state."}, "notes": ["The moments are spins alone, and a site's is that within a sphere whose radius is about 0.4 of its atom's shortest bond.", "r²SCAN can give a metal moments that are too large, or that the real one lacks, and can choose the wrong order."], "caution": "Some of these results are doubtful; see the notes after them.", "values": {"magnetic_order": "ferromagnetic", "kind_of_order_is_decided_in_this_method": false, "net_moment_μB_per_formula_unit": 1.0, "magnetisation_T": 0.072, "site_moments_μB": {"O": 0.11}, "spin_polarisation_at_fermi_level_percent": -100, "whole_band_gap_of_the_insulating_spin_eV": 6.03, "list_of_orders": [{"order": "parallel spins", "energy_meV_per_magnetic_atom": 0}, {"order": "no moments", "energy_meV_per_magnetic_atom": 25}]}, "structure": {"cell": {"a": 5.631, "c": 17.622}, "sites": [["Rb", "6c", 0, 0, 0.2155], ["Na", "3a", 0, 0, 0], ["C", "6c", 0, 0, 0.4104], ["O", "18h", 0.1313, 0.8687, 0.5896]], "relaxed_in": "r²SCAN", "starting_structure": "a calculated one from the Alexandria database"}, "ground_state": {"method": "r²SCAN", "program": "dft", "energy_above_hull_meV_per_atom": 15}, "notes_on_the_results": {"notes": ["By their coarse meshes of k-points, the list's energies can be several meV off.", "The polarisation is averaged over about 0.1 eV, and is negative since it favours the minority spin.", "The magnetic order is undecided, since a rougher run with opposed spins, which are slight within the atomic spheres, ended near or below parallel spins and wasn't followed up. The values are for the lowest of the other states.", "No state is clearly lower than this one, of those found from seven collinear starts. The list's distances and energies, per O, are from rougher runs with fewer k-points, on the structure relaxed from parallel spins. With the full k-points, and relaxed only where that promised a gain, the best other state lies 25 meV per O higher. One rougher run, whose opposed spins are slight within the atomic spheres, ended 0.7 meV per O above parallel spins, and isn't counted among the other states. So parallel spins may lead by less or not at all.", "The ground state's Fermi level lies about 0.1 eV above a gap of about 0.4 eV, with 1 electron between them for every 11 atoms, and about 0.3 eV below a gap of about 5.2 eV, with 1 hole between them for every 11 atoms. It is a half-metal, with its gap in the majority spin. The crystal's carriers and moments are those of holes in its anions' p bands. A functional without exact exchange spreads such holes too far, and so can a hybrid on the same symmetric structure. A real crystal would probably trap them, on single anions or in bonds between two, and not be a magnetic metal."]}}